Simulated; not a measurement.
{"material": "amorphous SiO₂/largely crystalline HfO₂ with an oxide layer of 75% Tc and 25% Te", "family": "dipole layers between amorphous silica and largely crystalline hafnia", "design": {"dopant": "Te", "codopant": "Tc", "share": 75}, "added_cations_1e14_per_cm2": {"Tc": 5.44, "Te": 1.81}, "method": "Learned potentials made this structure. NEP89 quenched the two films, and PET-MAD relaxed them, and then, with every mass set to 25 u, melted the middle of the stack at 5000 K, held it at 3200 K for 4.5 ps, cooled it to 1400 K in 9 ps and then to 100 K, and relaxed it. r²SCAN at 500 eV (PAW, Γ point, dipole correction) then relaxed it for up to 12 steps, towards 0.12 eV/Å. Atoms tagged 0 stayed where the potentials put them, and those tagged 2 moved as one body. The undoped stacks' and crystalline oxides' values were calculated beforehand in the DFT code, with the same PAW files. A threshold shift is the vacuum step of a blank, which is the same stack with a layer of HfO₂, less this stack's. In trials with Tc alone, no chain of bonds joined the silica to the hafnia in 8 of 11 cells. The shift of such a cell is that of two separate faces with the oxide between them, and not of a bonded gate stack.", "check_against_measurements": "This method missed its check: for six elements, differences between mean shifts were 0.32 V off, where 0.25 was allowed and predicting no change gives 0.44. That supports a large change's direction, and not its size. The other quantities are unchecked. No measured shift was compared for Tc. No measured shift was compared for Te.", "limits": "There is no silicon channel, gate metal or fixed charge, and the layer was put at the interface by hand. The potentials have no explicit long-range electrostatics. PET-MAD's energies favour large dipoles more than r²SCAN's do, so it probably exaggerates differences between layers. The slab's free faces can set its gap. The melt's height is fixed by an assumed volume for each oxide, which the added thickness mostly repeats.", "note": "This is one small glass. Its step scatters from glass to glass by 0.6 to 1.2 V, depending on the layer, so only the mean of many is a prediction. A state's shares are as the DFT code divides it among the atoms, and another division would give other shares.", "zero_of_the_shifts": "The blank only adds HfO₂ to HfO₂, which should shift nothing, yet its vacuum step lies 0.26 ± 0.05 V from that of the stack with no layer, for an unknown cause. So the zero of these shifts is unsure by about that much, and those from the blank were mostly more negative than the measured ones.", "r2SCAN": {"vacuum_step_hafnia_less_silica_eV": -0.753, "slab_gap_eV": 1.343, "highest_filled_state_shares": {"O": 0.78, "Si": 0.0, "Hf": 0.05, "Te": 0.17, "Tc": 0.0}, "lowest_empty_state_shares": {"O": 0.49, "Si": 0.01, "Hf": 0.01, "Te": 0.0, "Tc": 0.49}, "threshold_shift_V": -0.864, "largest_force_left_eV_per_angstrom": 0.343, "dopants": {"Tc": {"effective_coordination_number": 3.89, "oxygen_bond_angstrom": 1.713, "share_of_its_oxygens_on_Si": 0.08, "share_of_its_oxygens_on_Hf": 0.33}, "Te": {"effective_coordination_number": 3.04, "oxygen_bond_angstrom": 1.915, "share_of_its_oxygens_on_Si": 0.33, "share_of_its_oxygens_on_Hf": 0.67}}, "Si_O_Si_bridges": 44, "oxygens_on_one_Si": 8, "O_O_bonds": 0}, "structure_from_the_learned_potentials": {"cell_angstrom": [10.5, 10.5, 32.0], "elements": "O O O O Si O Si O O O O O Si O O Si Si Si O Si Si O O O Si O Si O O Si O O O Si O O O O O Si Si O O Si O O O O O Si Si O O O O O O Si Si O Si O O O Si Si O O Si O O Si O O Hf Hf O O O O O O O O O Hf Hf O Hf O Hf Hf Hf Hf O O Hf O Hf O O O O O O O O Hf Hf O Hf Hf Hf O O O Hf O O O O O O Hf O Hf O O O O O O Hf Hf O O O Hf O O O O Hf Hf O O Te O Tc O Tc O Tc O O O O Tc O O Tc O O O O O Tc O O O O O O Te O O O", "tags": "101100001101111010111001000011101101111100010001011101000000111001010010112112121122211212111222212212111212222211222221211211111212212111122212111111111111111111111111111111111", "positions_angstrom": [[2.18, 7.188, 10.277], [8.443, 6.073, 7.957], [8.313, 1.462, 17.96], [5.0, 9.39, 11.809], [9.724, 2.888, 8.439], [2.887, 0.908, 8.143], [4.263, 3.494, 7.111], [10.034, 6.24, 5.948], [0.391, 9.257, 10.426], [9.205, 0.381, 11.755], [4.219, 4.968, 6.444], [10.078, 6.478, 10.318], [3.444, 1.851, 9.43], [4.76, 6.928, 10.835], [3.746, 7.608, 13.19], [7.697, 0.242, 5.968], [1.639, 3.296, 11.67], [8.454, 5.959, 6.324], [8.228, 2.956, 11.789], [1.285, 3.746, 14.689], [5.003, 7.802, 12.219], [3.634, 6.554, 8.306], [2.22, 6.694, 6.142], [0.242, 2.51, 11.8], [1.938, 1.7, 7.057], [7.77, 4.581, 5.734], [6.352, 8.117, 6.228], [4.83, 7.526, 6.084], [7.738, 5.054, 10.17], [5.049, 9.915, 10.279], [8.353, 5.601, 12.552], [3.028, 2.708, 6.355], [8.885, 8.752, 9.042], [9.061, 5.605, 9.377], [8.655, 2.882, 7.251], [9.274, 1.891, 9.633], [1.052, 6.806, 12.564], [2.06, 3.594, 13.253], [2.554, 2.34, 10.72], [9.358, 1.909, 11.25], [7.491, 9.409, 8.612], [9.236, 10.458, 5.525], [0.541, 7.594, 8.042], [10.009, 9.454, 11.831], [6.641, 9.567, 5.496], [3.904, 3.24, 8.703], [10.012, 4.357, 9.073], [4.048, 8.949, 9.408], [6.643, 8.289, 7.811], [3.67, 7.38, 9.693], [7.626, 4.457, 11.667], [0.617, 9.465, 12.986], [7.672, 0.173, 7.603], [8.873, 8.3, 12.146], [0.144, 10.117, 7.81], [0.609, 8.67, 5.641], [5.844, 3.1, 6.94], [0.024, 8.908, 8.89], [0.727, 7.261, 6.442], [7.322, 1.73, 5.416], [8.057, 7.155, 12.95], [4.695, 1.952, 13.237], [1.514, 4.738, 10.972], [1.306, 0.767, 5.885], [0.179, 10.134, 6.179], [1.066, 6.296, 11.045], [0.671, 2.4, 7.858], [6.46, 7.409, 12.85], [3.73, 6.478, 6.708], [7.495, 7.1, 5.682], [4.606, 0.952, 10.092], [7.357, 3.101, 6.323], [7.597, 7.042, 20.871], [1.54, 0.038, 16.843], [7.32, 7.089, 26.156], [8.902, 5.381, 21.163], [2.017, 7.555, 20.402], [8.468, 1.84, 26.583], [5.428, 3.71, 17.811], [8.794, 3.591, 24.77], [10.125, 8.48, 18.882], [2.19, 8.838, 22.585], [3.218, 5.336, 26.581], [0.821, 3.587, 24.578], [0.782, 8.839, 26.536], [0.827, 0.014, 22.354], [6.193, 0.21, 22.434], [8.47, 8.838, 26.584], [6.167, 3.43, 22.456], [6.069, 3.592, 24.571], [1.912, 8.161, 13.765], [3.704, 8.892, 21.209], [1.007, 7.172, 22.514], [7.321, 3.59, 26.157], [3.224, 8.843, 26.58], [6.028, 8.841, 26.525], [4.66, 8.842, 25.05], [10.12, 3.842, 20.919], [9.912, 8.84, 25.061], [3.223, 1.84, 26.58], [4.893, 5.362, 22.91], [3.54, 3.59, 24.763], [8.031, 9.411, 16.946], [2.108, 5.484, 22.285], [10.122, 8.809, 22.951], [3.544, 7.09, 24.77], [10.126, 5.404, 22.955], [4.66, 1.842, 25.05], [7.324, 0.088, 26.157], [0.779, 1.841, 26.538], [9.911, 1.841, 25.062], [2.073, 3.588, 26.16], [6.213, 7.039, 22.38], [7.377, 9.013, 22.477], [8.793, 7.093, 24.765], [6.023, 5.34, 26.528], [2.073, 7.09, 26.161], [6.07, 7.088, 24.569], [0.822, 7.092, 24.577], [2.582, 10.413, 14.3], [3.543, 0.092, 24.764], [5.721, 8.033, 16.116], [4.671, 7.062, 20.966], [2.078, 0.089, 26.162], [3.036, 5.082, 19.174], [3.366, 4.053, 17.568], [3.469, 1.869, 16.095], [2.051, 4.232, 16.017], [2.564, 3.153, 21.386], [0.776, 5.344, 26.529], [7.752, 4.335, 19.603], [8.466, 5.342, 26.58], [4.657, 5.339, 25.052], [3.701, 5.225, 21.059], [6.027, 1.842, 26.524], [6.505, 6.264, 18.178], [0.155, 1.842, 22.908], [8.818, 8.8, 21.099], [7.27, 1.826, 22.07], [8.796, 0.09, 24.771], [0.822, 0.089, 24.581], [6.071, 0.089, 24.571], [0.834, 3.686, 22.392], [9.907, 5.343, 25.056], [2.874, 2.399, 18.688], [5.067, 10.269, 20.847], [9.85, 6.201, 15.582], [10.423, 4.676, 14.52], [7.455, 0.01, 18.096], [10.094, 10.313, 20.912], [6.909, 4.642, 18.112], [7.963, 4.456, 16.801], [0.77, 7.232, 19.078], [8.547, 7.109, 14.536], [10.436, 5.741, 18.918], [2.446, 0.34, 20.985], [7.644, 9.795, 19.731], [5.609, 3.278, 13.709], [6.087, 4.284, 12.217], [5.097, 3.804, 20.796], [2.131, 0.953, 15.579], [6.612, 9.841, 9.876], [1.728, 7.312, 17.702], [4.716, 4.212, 14.797], [4.85, 1.815, 22.954], [6.986, 2.744, 14.504], [4.229, 7.694, 16.79], [0.744, 7.328, 15.193], [10.11, 7.098, 21.047], [3.062, 8.348, 15.683], [4.142, 8.423, 18.338], [7.408, 5.085, 22.453], [5.815, 0.336, 17.811], [3.582, 1.856, 20.381], [4.852, 8.746, 22.908], [4.075, 5.949, 16.843], [0.854, 2.154, 15.04]]}, "structure_after_r2SCAN": {"cell_angstrom": [10.5, 10.5, 32.0], "elements": "O O O O Si O Si O O O O O Si O O Si Si Si O Si Si O O O Si O Si O O Si O O O Si O O O O O Si Si O O Si O O O O O Si Si O O O O O O Si Si O Si O O O Si Si O O Si O O Si O O Hf Hf O O O O O O O O O Hf Hf O Hf O Hf Hf Hf Hf O O Hf O Hf O O O O O O O O Hf Hf O Hf Hf Hf O O O Hf O O O O O O Hf O Hf O O O O O O Hf Hf O O O Hf O O O O Hf Hf O O Te O Tc O Tc O Tc O O O O Tc O O Tc O O O O O Tc O O O O O O Te O O O", "tags": "101100001101111010111001000011101101111100010001011101000000111001010010112112121122211212111222212212111212222211222221211211111212212111122212111111111111111111111111111111111", "positions_angstrom": [[2.177, 7.211, 10.266], [8.443, 6.073, 7.957], [7.967, 1.681, 18.079], [4.999, 9.379, 11.803], [9.724, 2.888, 8.439], [2.887, 0.908, 8.143], [4.263, 3.494, 7.111], [10.034, 6.24, 5.948], [0.378, 9.253, 10.429], [9.213, 0.382, 11.754], [4.219, 4.968, 6.444], [10.069, 6.476, 10.305], [3.452, 1.84, 9.413], [4.767, 6.93, 10.808], [3.716, 7.572, 13.145], [7.697, 0.242, 5.968], [1.636, 3.306, 11.584], [8.454, 5.959, 6.324], [8.223, 2.942, 11.774], [1.33, 3.743, 14.554], [4.988, 7.79, 12.205], [3.634, 6.554, 8.306], [2.22, 6.694, 6.142], [0.235, 2.54, 11.77], [1.938, 1.7, 7.057], [7.77, 4.581, 5.734], [6.352, 8.117, 6.228], [4.83, 7.526, 6.084], [7.723, 5.036, 10.151], [5.05, 9.915, 10.278], [8.32, 5.582, 12.531], [3.028, 2.708, 6.355], [8.885, 8.75, 9.033], [9.052, 5.597, 9.372], [8.655, 2.882, 7.251], [9.27, 1.887, 9.623], [1.043, 6.751, 12.532], [2.12, 3.623, 13.13], [2.523, 2.311, 10.663], [9.36, 1.902, 11.239], [7.491, 9.409, 8.612], [9.236, 10.458, 5.525], [0.541, 7.594, 8.042], [9.972, 9.432, 11.824], [6.641, 9.567, 5.496], [3.904, 3.24, 8.703], [10.012, 4.357, 9.073], [4.045, 8.958, 9.402], [6.643, 8.289, 7.811], [3.67, 7.388, 9.683], [7.616, 4.432, 11.644], [0.546, 9.382, 13.009], [7.672, 0.173, 7.603], [8.815, 8.288, 12.082], [0.144, 10.117, 7.81], [0.609, 8.67, 5.641], [5.844, 3.1, 6.94], [0.024, 8.908, 8.89], [0.727, 7.261, 6.442], [7.322, 1.73, 5.416], [8.031, 7.146, 12.92], [4.487, 1.934, 12.984], [1.529, 4.736, 10.863], [1.306, 0.767, 5.885], [0.179, 10.134, 6.179], [1.067, 6.284, 11.003], [0.671, 2.4, 7.858], [6.432, 7.386, 12.85], [3.73, 6.478, 6.708], [7.495, 7.1, 5.682], [4.616, 0.955, 10.086], [7.357, 3.101, 6.323], [7.717, 6.771, 20.471], [1.575, 0.028, 16.655], [7.45, 6.799, 25.752], [9.031, 5.106, 20.792], [2.084, 7.269, 20.043], [8.598, 1.549, 26.179], [5.651, 3.513, 17.383], [8.924, 3.3, 24.366], [10.243, 8.146, 18.395], [2.323, 8.562, 22.163], [3.348, 5.045, 26.177], [0.951, 3.296, 24.174], [0.912, 8.548, 26.132], [0.956, -0.27, 21.926], [6.31, -0.08, 22.048], [8.6, 8.547, 26.18], [6.318, 3.126, 22.061], [6.199, 3.301, 24.167], [1.882, 8.097, 13.752], [3.839, 8.616, 20.752], [1.13, 6.908, 22.108], [7.451, 3.299, 25.753], [3.354, 8.552, 26.176], [6.158, 8.55, 26.121], [4.79, 8.551, 24.646], [10.242, 3.566, 20.52], [10.042, 8.549, 24.657], [3.353, 1.549, 26.176], [5.027, 5.068, 22.521], [3.67, 3.299, 24.359], [8.165, 9.909, 16.511], [2.219, 5.208, 21.918], [10.238, 8.518, 22.526], [3.674, 6.8, 24.366], [10.24, 5.132, 22.549], [4.79, 1.551, 24.646], [7.454, -0.202, 25.753], [0.909, 1.55, 26.134], [10.041, 1.55, 24.658], [2.203, 3.298, 25.756], [6.338, 6.777, 21.983], [7.517, 8.745, 22.06], [8.923, 6.802, 24.361], [6.153, 5.05, 26.124], [2.203, 6.799, 25.757], [6.2, 6.798, 24.165], [0.952, 6.802, 24.173], [2.589, 10.304, 14.103], [3.673, -0.198, 24.36], [5.766, 8.183, 16.265], [4.804, 6.763, 20.594], [2.208, -0.201, 25.758], [3.208, 4.892, 18.847], [3.58, 3.906, 17.264], [3.538, 1.776, 15.797], [2.142, 4.215, 15.842], [2.702, 2.887, 21.0], [0.906, 5.053, 26.125], [7.864, 4.11, 19.254], [8.596, 5.052, 26.176], [4.787, 5.049, 24.648], [3.844, 4.926, 20.752], [6.157, 1.552, 26.12], [7.012, 5.904, 17.472], [0.282, 1.55, 22.49], [8.938, 8.526, 20.68], [7.409, 1.527, 21.675], [8.926, -0.201, 24.367], [0.952, -0.202, 24.177], [6.201, -0.202, 24.167], [0.952, 3.403, 21.989], [10.037, 5.052, 24.652], [3.062, 2.24, 18.319], [5.212, 9.987, 20.454], [9.83, 6.105, 15.5], [10.46, 4.645, 14.394], [7.417, 0.08, 17.866], [10.253, 9.992, 20.462], [7.238, 4.258, 17.647], [8.375, 3.882, 16.447], [0.873, 6.905, 18.709], [8.572, 7.09, 14.477], [10.542, 5.414, 18.516], [2.572, 0.095, 20.572], [7.765, 9.582, 19.298], [5.518, 3.113, 13.578], [6.074, 4.227, 12.201], [5.219, 3.488, 20.414], [2.17, 0.885, 15.359], [6.615, 9.839, 9.878], [1.944, 6.933, 17.412], [4.728, 4.041, 14.756], [4.98, 1.533, 22.545], [6.828, 2.369, 14.296], [4.264, 7.678, 16.782], [0.721, 7.246, 15.165], [10.232, 6.818, 20.607], [3.131, 8.317, 15.628], [4.033, 8.325, 18.375], [7.528, 4.802, 22.057], [5.75, 0.168, 17.594], [3.726, 1.604, 19.999], [4.992, 8.468, 22.497], [4.333, 5.947, 16.689], [0.928, 2.124, 14.858]]}, "run_times": ["melt and quench of 2 cells with the learned potential PET-MAD, 64 runs (177 atoms): 2,347 to 5,969 s each on 4 vCPUs (AMD EPYC, Intel Xeon).", "r²SCAN relaxation, 125 runs (177 atoms): 145 to 1,381 s each on 16 vCPUs (AMD EPYC, Intel Xeon).", "HSE06 single point, 3 runs (177 atoms): 746 to 1,164 s each on 16 vCPUs (AMD EPYC)."]}